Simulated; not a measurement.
{"formula": "TlCd2InCl8", "space_group": "C2/m", "property": "spin–orbit splittings at the band edges", "method": {"name": "r²SCAN with spin–orbit coupling", "program": "dft", "known_error": "In our tests on 11 semiconductors with no atom heavier than tellurium, r²SCAN's split-off energies were typically 5% under the measured ones (in Carrier and Wei, arXiv:cond-mat/0403409), while its gaps are usually too narrow, and its spin splittings have had only one test against measurement (Sakano et al., arXiv:1205.3005)."}, "notes": ["The bands, and so the gap, were made self-consistent with spin–orbit coupling, with no atom moved.", "The crystal has an inversion, which with time reversal keeps every level twofold, so no band's spins are split.", "Coordinates of k are in the reciprocal axes of the conventional cell.", "The remaining notes are on the crystal's structure and ground state.", "Without spin–orbit coupling, the gap in r²SCAN+rVV10 of a halide of Tl or Pb is typically about 10% too narrow."], "values": {"r²SCAN_gap_without_the_coupling_eV": 2.98, "r²SCAN_gap_with_the_coupling_eV": 2.97, "valence_top_at": "near k = (0.5, 0, −0.33)", "conduction_bottom_at": "Γ", "valence_spin_splitting_meV": 0, "valence_spin_splitting_coefficient_α_eV_Å": 0, "conduction_spin_splitting_meV": 0, "conduction_spin_splitting_coefficient_α_eV_Å": 0}, "structure": {"cell": {"a": 9.619, "b": 7.914, "c": 8.866, "beta": 103.64}, "sites": [["Tl", "2a", 0, 0, 0], ["Cd", "4i", 0.436, 0, 0.7664], ["In", "2c", 0, 0, 0.5], ["Cl", "4i", 0.2605, 0, 0.5003], ["Cl", "4i", 0.324, 0, 0.991], ["Cl", "8j", 0.0509, 0.2201, 0.7141]], "relaxed_in": "r²SCAN+rVV10", "starting_structure": "a calculated one from the Alexandria database"}, "ground_state": {"method": "r²SCAN+rVV10", "program": "dft", "energy_above_hull_meV_per_atom": 82, "magnetic_order": "none"}, "notes_on_the_results": {"notes": ["Without the coupling, neither edge is a threefold level that lies clear of the other bands, so no split-off energy is given."]}, "run_times": {"this_property": ["r²SCAN single point, 2 runs (12 atoms): 9 s (30 k-points) and 20 s (128 k-points) on 4 vCPUs (Intel Xeon).", "r²SCAN single point with band energies (12 atoms, 30 k-points, bands at 78 k-points): 11 s on 16 vCPUs (Intel Xeon).", "r²SCAN single point with band energies, 2 runs (12 atoms, 30 k-points): 13 s (bands at 25 k-points) and 13 s (bands at 30 k-points) on 4 vCPUs (Intel Xeon).", "r²SCAN+SOC single point with band energies (12 atoms, 30 k-points, with a search for the band edges over many further k-points): 17 s on 16 vCPUs (Intel Xeon).", "Together these used 11 vCPU-minutes."]}}